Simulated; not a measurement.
{"formula": "Tl2AgICl4", "space_group": "P2/m", "property": "band gap", "method": {"name": "HSE06, without phonons or spin–orbit coupling, but for the values that name the coupling", "program": "dft", "known_error": "In our tests on 80 compounds of Cu or Ag, HSE06 missed the measured gap by 0.35 eV on average, and was usually too narrow."}, "notes": ["HSE06's band edges were sought on its k-mesh, at points where the ground state's bands lie at or near their edges, and where its own levels pointed to a narrower gap. So a place that symmetry doesn't fix is usually taken from those bands, and is only rough.", "The change that spin–orbit coupling makes to the gap is from HSE06 made self-consistent with it.", "In our tests on five halides of Tl or Pb, HSE06's gap with the coupling was 0.4 to 1.0 eV narrower than the measured one.", "Coordinates of k are in the reciprocal axes of the conventional cell."], "caution": "The crystal's structure or ground state is in some doubt; see the notes after the results.", "values": {"band_gap_eV": 2.43, "gap_type": "indirect", "valence_top_at": "zone-boundary point k = (0.5, 0.5, 0)", "conduction_bottom_at": "Γ", "least_direct_gap_eV": 2.64, "least_direct_gap_at": "near k = (0.38, 0.35, −0.67)", "band_gap_with_spin_orbit_eV": 2.29, "least_direct_gap_with_spin_orbit_eV": 2.57}, "structure": {"cell": {"a": 4.935, "b": 5.75, "c": 8.421, "beta": 111.19}, "sites": [["Tl", "1a", 0, 0, 0], ["Tl", "1f", 0, 0.5, 0.5], ["Ag", "1e", 0.5, 0.5, 0], ["I", "1g", 0.5, 0, 0.5], ["Cl", "2m", -0.3024, 0, 0.2572], ["Cl", "2n", -0.2612, 0.5, 0.7989]], "relaxed_in": "r²SCAN+rVV10", "starting_structure": "a calculated one from the Alexandria database"}, "ground_state": {"method": "r²SCAN+rVV10", "program": "dft", "energy_above_hull_meV_per_atom": 91, "band_gap_eV": 1.68, "band_gap_with_spin_orbit_eV": 1.54, "magnetic_order": "none"}, "notes_on_the_results": {"notes": ["The remaining notes are on the crystal's structure and ground state.", "The crystal's relaxation moved far from the starting structure."]}, "run_times": {"this_property": ["HSE06 single point with band energies, 2 runs (8 atoms): 5 s (16 k-points, bands at 2 k-points) and 21 s (40 k-points, bands at 5 k-points) on 16 vCPUs.", "HSE06+SOC single point with band energies (8 atoms, 16 k-points, bands at 2 k-points): 83 s on 16 vCPUs (Intel Xeon).", "Together these used 29 vCPU-minutes."]}}